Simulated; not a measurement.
{"formula": "YGa", "space_group": "Cmcm", "property": "relaxed structure and ground state", "method": {"name": "r²SCANh", "program": "dft", "in_general": "The crystal is relaxed with density functional theory in a plane-wave PAW code, using r²SCANh, a hybrid of r²SCAN with a tenth of exact exchange, with spin. DFT starts from a learned potential's guess (PET-MAD or PET-OMat) where that lies near the starting structure, and from the starting structure too where the guess goes far. A few collinear magnetic orders are tried wherever a moment survives, and the relaxation keeps the starting symmetry unless such an order lowers it. All this is at 0 K, for perfectly ordered crystals, without zero-point energy, spin–orbit coupling, a Hubbard U or long-range dispersion forces. Here r²SCAN relaxes each crystal first and searches its magnetic orders. r²SCANh then relaxes it again on a coarser k-mesh, and its energy is corrected to the usual mesh by the change that r²SCAN shows between the two. That leaves an error of about 2 meV per atom in an insulator, and up to 20 in a metal. Where both functionals give a crystal no moments and a gap of over 0.15 eV, and r²SCAN shows that the coarser mesh displaces its structure, that is corrected in the same way."}, "notes": ["r²SCANh began from r²SCAN's result, and ran on a coarser k-mesh. Its energy is corrected to the usual mesh by the change that r²SCAN shows between the two, which in a metal leaves it uncertain by 5 to 20 meV per atom."], "structure": {"cell": {"a": 4.327, "b": 10.845, "c": 4.078}, "sites": [["Y", "4c", 0, 0.1388, 0.25], ["Ga", "4c", 0, 0.4266, 0.25]], "relaxed_in": "r²SCANh", "starting_structure": "a measured one from the Crystallography Open Database", "before_relaxation": {"space_group": "Cmcm", "cell": {"a": 4.302, "b": 10.86, "c": 4.073}, "sites": [["Y", "4c", 0, 0.138, 0.25], ["Ga", "4c", 0, 0.417, 0.25]]}}, "values": {"volume_Å3_per_atom": 23.92, "density_g_per_cm3": 5.51, "formation_energy_eV_per_atom": -0.78, "band_gap_eV": 0.0, "magnetic_order": "ferromagnetic", "net_spin_moment_μB_per_formula_unit": 0.24, "largest_atomic_spin_moment_μB": 0.09}, "measured": ["Measured at an unlisted temperature: a = 4.302 Å, b = 10.860 Å and c = 4.073 Å (Schob and Parthé, Acta Crystallographica 19, 214, 1965; COD 2310244). The relaxed volume is 0.6% larger. In the measured cell, the relaxed fractional coordinates put every atom within 0.11 Å of its measured place."], "notes_on_the_results": {"notes": ["Relaxed YGa: space group Cmcm, 4 atoms in the primitive cell, 23.92 Å³ per atom, 5.51 g/cm³", "Neighbours: Y has 7 Ga (4 at 3.06, 1 at 3.12 and 2 at 3.16 Å) and 6 Y (2 at 3.64 and 4 at 3.83 Å). Ga has 2 Ga at 2.59 Å (104° apart) and 7 Y (4 at 3.06, 1 at 3.12 and 2 at 3.16 Å).", "Formation energy: −0.780 eV per atom, from hcp Y (space group P6_3/mmc, ferromagnetic in the lowest state that our search found in r²SCANh, unlike the real metal; the moments lower it by about 75 meV per atom) and α-Ga (space group Cmce).", "Magnetism: ferromagnetic, with a net moment of 0.24 μB per formula unit (μ₀M = 0.058 T). The moments within atomic spheres, whose radii are about 0.4 of each atom's shortest bond and so grow with it, are Y 0.09 μB. This order is the lowest that a search in r²SCAN found from seven collinear starts. In r²SCAN itself, the best order with opposed spins lies 11.2 meV per Y above parallel spins.", "r²SCAN had relaxed the crystal to 23.90 Å³ per atom.", "Band gap (r²SCANh): none, so it is a metal."]}, "run_times": {"this_calculation": ["r²SCAN single point, 12 runs: from 6 s (4 atoms, 120 k-points, spin-polarised) to 25 s (4 atoms, 320 k-points, spin-polarised, light settings) on 4 vCPUs, summing to 2.5 min.", "r²SCAN single point, 3 runs (spin-polarised): from 10 s (8 atoms, 192 k-points, light settings) to 11 s (4 atoms, 2,160 k-points) on 16 vCPUs, summing to 32 s.", "r²SCAN relaxation, 3 runs (4 atoms, 5 steps): from 9 s (400 k-points, spin-polarised) to 29 s (2,160 k-points, spin-polarised) on 16 vCPUs, summing to 50 s.", "r²SCAN relaxation (4 atoms, 400 k-points, 4 steps): 13 s on 4 vCPUs (Intel Xeon).", "r²SCANh single point, 2 runs (4 atoms, 256 k-points): 60 s and 69 s (spin-polarised) on 16 vCPUs (AMD EPYC).", "r²SCANh relaxation, 2 runs (4 atoms, 256 k-points, 4 steps): 2.2 min and 4.6 min (spin-polarised) on 16 vCPUs (AMD EPYC).", "Together these used 2.9 vCPU-hours."]}}